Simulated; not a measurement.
{"formula": "KNi4(PO4)3", "space_group": "Pnnm", "property": "Bader charges", "method": {"name": "r²SCAN+U (U = 2.4 eV on Ni), with Bader's analysis of the density", "program": "our DFT code", "known_error": "In our tests on over 100 crystals, our DFT code's and VASP's mean charges of an element differed by 0.01 e in the median, and by about 0.3 e at most, in perchlorates, where our DFT code's match a calculation with all the electrons."}, "notes": ["Sites are numbered by element in the order of the structure's list, and are given only where an element's atoms differ by 0.05 e or more.", "A Bader charge is not an oxidation state: in a salt it's usually smaller, and in an alloy it also counts how the atoms share the space.", "Our own script averages the atoms' charges, and gives any maximum of the density on a bond between two like atoms of a non-metal or metalloid to those atoms.", "The remaining notes are on the crystal's structure and ground state.", "In our tests on oxides of divalent Mn or Ni, the gap in r²SCAN with a U was mostly too narrow, by up to 1.8 eV.", "r²SCAN+U can choose the wrong magnetic order, or give one to a crystal that really has none."], "structure": {"cell": {"a": 9.496, "b": 16.249, "c": 6.147}, "sites": [["K", "4g", 0.2009, 0.0331, 0], ["Ni", "4g", 0.0342, 0.5923, 0], ["Ni", "4g", 0.4892, 0.6426, 0], ["Ni", "8h", 0.2485, 0.796, 0.2495], ["P", "4g", 0.0468, 0.2206, 0], ["P", "4g", 0.2946, 0.4636, 0], ["P", "4g", 0.4598, 0.1625, 0], ["O", "4g", 0.1091, 0.3109, 0], ["O", "4g", 0.1147, 0.7741, 0], ["O", "4g", 0.1348, 0.4797, 0], ["O", "4g", 0.3657, 0.546, 0], ["O", "4g", 0.3781, 0.8259, 0], ["O", "4g", 0.3877, 0.2521, 0], ["O", "8h", 0.0886, 0.6172, 0.2988], ["O", "8h", 0.1069, 0.1829, 0.2088], ["O", "8h", 0.159, 0.9097, 0.3015]], "relaxed_in": "r²SCAN+U (U = 2.4 eV on Ni)", "starting_structure": "a calculated one from the Materials Project"}, "values": {"mean_charges_e": {"K": 0.89, "Ni": 1.41, "P": 3.86, "O": -1.51}, "charges_of_unlike_sites_e": {"O1": -1.48, "O2": -1.5, "O3": -1.5, "O4": -1.54, "O5": -1.5, "O6": -1.48, "O7": -1.53, "O8": -1.52, "O9": -1.5}, "mean_basin_volumes_Å3": {"K": 19.8, "Ni": 9.4, "P": 2.8, "O": 14.1}}, "ground_state": {"method": "r²SCAN+U", "program": "our DFT code", "energy_above_hull_meV_per_atom": 6, "magnetic_order": "ferrimagnetic"}, "run_times": {"this_property": ["Our DFT code, r²SCAN+U single point with Bader charges (80 atoms, 40 k-points, spin-polarised): 6.7 min on 16 vCPUs (Intel Xeon)."]}}